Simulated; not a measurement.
{"formula": "CsCaUI6", "space_group": "P-31c", "property": "Bader charges", "method": {"name": "r²SCAN+U (U = 1 eV on uranium), with Bader's analysis of the density", "program": "our DFT code", "known_error": "In our tests on over 100 crystals, our DFT code's and VASP's mean charges of an element differed by 0.01 e in the median, and by about 0.3 e at most, in perchlorates, where our DFT code's match a calculation with all the electrons."}, "notes": ["A Bader charge is not an oxidation state: in a salt it's usually smaller, and in an alloy it also counts how the atoms share the space.", "Our own script averages the atoms' charges, and gives any maximum of the density on a bond between two like atoms of a non-metal or metalloid to those atoms.", "The values leave out spin–orbit coupling.", "The remaining notes are on the crystal's structure and ground state.", "The ground state's moments on uranium are the spins alone, without the orbital moments that spin–orbit coupling brings. The real moments on uranium, and their order, may be quite different, or they may vanish.", "In our tests on UO₂, CeO₂ and CeF₃, the gap in r²SCAN+U was about 1 to 3 eV too narrow (against the measured gaps in Chen and Kaltsoyannis, J. Phys. Chem. C 126, 11426, 2022; Lukens et al., Chemical Science, 2023; and Itoh et al., Journal of Luminescence, 2009).", "With spin–orbit coupling a gap in r²SCAN+U is usually too narrow, so it needn't be nearer the real one than the gap without.", "r²SCAN+U can choose the wrong magnetic order, or give one to a crystal that really has none."], "caution": "The crystal's structure or ground state is in some doubt; see the notes after the results.", "values": {"mean_charges_e": {"Cs": 0.86, "Ca": 1.54, "U": 1.9, "I": -0.72}, "mean_basin_volumes_Å3": {"Cs": 42.4, "Ca": 14.8, "U": 24.5, "I": 57.1}}, "structure": {"cell": {"a": 8.12, "c": 17.071}, "sites": [["Cs", "2b", 0, 0, 0], ["Ca", "2c", "1/3", "2/3", 0.25], ["U", "2d", "2/3", "1/3", 0.25], ["I", "12i", -0.0014, 0.3696, 0.6432]], "relaxed_in": "r²SCAN+U (U = 1 eV on uranium)", "starting_structure": "a calculated one from the Alexandria database"}, "ground_state": {"method": "r²SCAN+U", "program": "our DFT code", "energy_above_hull_meV_per_atom": 15, "magnetic_order": "ferromagnetic", "kind_of_order_is_decided_in_this_method": false}, "notes_on_the_results": {"notes": ["The basins leave out 13% of the cell, where the density is under 0.001 electrons per bohr³.", "The remaining notes are on the crystal's structure and ground state.", "The magnetic order is undecided, since the lowest states are too close to rank with confidence. The spins lie 8.1 Å or more apart and hardly couple, so they would be paramagnetic at all but the lowest temperatures.", "The ground state's band edges weren't searched for again with spin–orbit coupling, so its gap with that may be too wide."]}, "run_times": {"this_property": ["Our DFT code, r²SCAN+U single point with Bader charges (18 atoms, 48 k-points, spin-polarised): 88 s on 16 vCPUs (Intel Xeon)."]}}